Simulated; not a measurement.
{"formula": "ScTi2GaN", "space_group": "P4/mmm", "property": "magnetic ground state among collinear orders", "method": {"name": "r²SCAN", "program": "dft", "known_error": "On metals with no moment on V to Ni or in an f shell in our tests, it told rightly whether a magnet has a net moment or is an antiferromagnet in 4 of 7, gave moments to 7 of 18 that have no magnetic order, and made weak magnets' moments several times too large. Its competing phases and elements may have used any of our builds. Put on one zero, their energies agreed within 0.13 meV per atom in nine of ten, but about one magnetic run in fifty ended in another state."}, "notes": ["The moments are spins alone, and a site's is that within a sphere whose radius is about 0.4 of its atom's shortest bond.", "The polarisation is averaged over about 0.1 eV."], "caution": "Some of these results are doubtful; see the notes after them.", "values": {"magnetic_order": "ferrimagnetic", "kind_of_order_is_decided_in_this_method": false, "net_moment_μB_per_formula_unit": 0.43, "magnetisation_T": 0.068, "site_moments_μB": {"Ti": [0.33, 0.21, -0.24]}, "spin_polarisation_at_fermi_level_percent": 21, "list_of_orders": [{"order": "parallel spins", "energy_meV_per_magnetic_atom": 0}, {"order": "the ground state's order (spins opposed in half of the Ti–Ti pairs at 2.90 Å and half at 4.37 Å)", "energy_meV_per_magnetic_atom": 2.0}, {"order": "spins opposed in none of the Ti–Ti pairs at 2.90 Å and all at 4.37 Å", "energy_meV_per_magnetic_atom": 6.7}, {"order": "no moments", "energy_meV_per_magnetic_atom": 9.1}]}, "structure": {"cell": {"a": 4.105, "c": 4.357}, "sites": [["Sc", "1a", 0, 0, 0], ["Ti", "2e", 0, 0.5, 0.5], ["Ga", "1c", 0.5, 0.5, 0], ["N", "1b", 0, 0, 0.5]], "relaxed_in": "r²SCAN", "starting_structure": "a calculated one from the Alexandria database"}, "ground_state": {"method": "r²SCAN", "program": "dft", "energy_above_hull_meV_per_atom": 103}, "notes_on_the_results": {"notes": ["By their coarse meshes of k-points, the list's energies can be several meV off.", "The magnetic order is undecided, since the lowest states are too close to rank with confidence. One of them has a net moment of 1.0 μB per formula unit, and the values are for another. Spins are opposed in half of the Ti–Ti pairs at 2.90 Å and in 1/4 at 4.10 Å. The pairs that N bridges at over 140° are Ti–N–Ti at 4.10 Å (180°), all parallel. DFT often gives a metal weak moments that the real one lacks, so this one's may not be real.", "This is the lowest state found from eight collinear starts. The list's distances and energies, per Ti, are from rougher runs with fewer k-points, on the structure relaxed from parallel spins. With the two compared states relaxed and with the full k-points, this state lies 1.0 meV per Ti below parallel spins.", "In its magnetic order, a distortion strains the crystal by up to 0.5%, which is averaged out in the structure that is given."]}}